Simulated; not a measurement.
{"formula": "YbPdAl", "space_group": "Pnma", "property": "Bader charges", "method": {"name": "r²SCAN, with Bader's analysis of the density", "program": "our DFT code", "known_error": "In our tests on over 100 crystals, our DFT code's and VASP's mean charges of an element differed by 0.01 e in the median, and by about 0.3 e at most, in perchlorates, where our DFT code's match a calculation with all the electrons."}, "notes": ["A Bader charge is not an oxidation state: in a salt it's usually smaller, and in an alloy it also counts how the atoms share the space.", "Our own script averages the atoms' charges, and gives any maximum of the density on a bond between two like atoms of a non-metal or metalloid to those atoms.", "Electrons between the atoms, as in an electride, count as an atom's unless the density has a maximum there.", "The values leave out spin–orbit coupling.", "The remaining notes are on the crystal's structure and ground state.", "r²SCAN binds trivalent Yb too weakly, by about 0.6 eV for each Yb atom beyond its usual error, and divalent YbCl₂ by 0.4, in our tests against measurement. It also puts Yb's filled 4f levels too high, which narrows the gap of a compound of divalent Yb or closes it."], "caution": "The crystal's structure or ground state is in some doubt; see the notes after the results.", "values": {"mean_charges_e": {"Yb": 1.35, "Pd": -2.34, "Al": 0.99}, "mean_basin_volumes_Å3": {"Yb": 16.4, "Pd": 29.6, "Al": 12.8}}, "structure": {"cell": {"a": 6.952, "b": 4.285, "c": 7.897}, "sites": [["Yb", "4c", 0.0315, 0.25, 0.1774], ["Pd", "4c", 0.2755, 0.25, 0.8764], ["Al", "4c", 0.1387, 0.25, 0.5602]], "relaxed_in": "r²SCAN", "starting_structure": "a calculated one from the Materials Project"}, "ground_state": {"method": "r²SCAN", "program": "our DFT code", "energy_above_hull_meV_per_atom": 0, "magnetic_order": "none"}, "notes_on_the_results": {"notes": ["The remaining notes are on the crystal's structure and ground state.", "Learned potentials relaxed some other structures of this formula and put them higher, and DFT didn't calculate them, so one may still be lower.", "Spin–orbit coupling takes the ground state's density of states at the Fermi level from 0.91 to 2.11 per eV per atom. So large a change may come from a sharp peak, and is then unreliable."]}, "run_times": {"this_property": ["Our DFT code, r²SCAN single point with Bader charges (12 atoms, 400 k-points): 19 s on 16 vCPUs (AMD EPYC)."]}}